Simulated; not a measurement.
{"formula": "BaO", "space_group": "P6_3/mmc", "property": "large polarons", "method": {"name": "r²SCAN+rVV10, by Fröhlich's model and Feynman's solution of it, from the band masses, the Born charges and the vibrations at Γ, with the response to a field in r²SCAN", "program": "dft", "known_error": "In our tests on six simple semiconductors and halides, the electrons' coupling lay within 20% of the value that follows from measurements in five (listed by Devreese, arXiv:cond-mat/0004497) and was half of it in CuCl (whose measured phonon we took from memory), and holes, edges of d or f bands and compounds of Pb, Bi or Po weren't tested."}, "notes": ["Masses are in electron masses, at the polar phonons' energy from each band edge, and α is the Fröhlich coupling. The model leaves out short-range forces, which can trap a carrier whatever its α.", "The remaining notes are on the crystal's structure and ground state.", "The gap in r²SCAN+rVV10 is typically 20 to 30% too narrow, by our tests."], "structure": {"cell": {"a": 4.519, "c": 5.552}, "sites": [["Ba", "2c", "1/3", "2/3", 0.25], ["O", "2d", "1/3", "2/3", 0.75]], "relaxed_in": "r²SCAN+rVV10", "starting_structure": "a calculated one from the Materials Project"}, "values": {"electron_frohlich_coupling": 2.49, "electron_polaron_binding_meV": 122, "electron_polaron_mass_m_e": 0.68, "hole_frohlich_coupling": null, "hole_polaron_binding_meV": null, "hole_polaron_mass_m_e": null, "mean_longitudinal_polar_phonon_meV": 48}, "ground_state": {"method": "r²SCAN+rVV10", "program": "dft", "energy_above_hull_meV_per_atom": 69, "magnetic_order": "none"}, "notes_on_the_results": {"notes": ["ε∞ is 3.45 and ε₀ is 17.8, and 1/ε∞ − 1/ε₀, as a mean over directions, is 0.224. The longitudinal polar modes that screen most lie at about 51 meV.", "Electrons, at Γ: the conductivity mass is 0.42, and α uses ⟨√m⟩² = 0.42. Summed over the polar modes, α is 2.49, and with a mean phonon of 48 meV the length √(ħ/2mω) is 13.8 Å. The polaron is bound by 122 meV, and its mass is 0.68.", "Holes, at Γ: the conductivity mass is 1.0, and α uses ⟨√m⟩² = 1.4. Summed over the polar modes, α is 4.34, and with a mean phonon of 48 meV the length √(ħ/2mω) is 7.5 Å. The polaron is bound by 223 meV, and its mass is 9.3. With the band's anisotropy, the coupling is taken to add to the polaron's mass as α = 6.40 would in a round band. By direction and band, the masses run from about 0.43 to 3.5 or more, so one mass stands for them only roughly. The polaron's mass is unsure, since at so strong a coupling it rises steeply with any error in α, and the carrier may trap itself. None of these numbers for the holes counts as a value, since in r²SCAN+rVV10 another valley at K, or a flat stretch of the band, lies within 0.05 eV of their edge, and the model leaves that out.", "The remaining notes are on the crystal's structure and ground state.", "The crystal's relaxation began in space group P6_3mc with 4 atoms in the primitive cell, and ended within 0.03 Å of the higher symmetry of space group P6_3/mmc.", "The crystal lies 69 meV per atom above another structure of this formula, a measured one (COD 9008599) in space group Fm-3m."]}, "run_times": {"this_property": ["r²SCAN+rVV10 finite-difference Γ-point phonons with their ground state (4 atoms, 180 k-points): 37 s on 4 vCPUs (Intel Xeon).", "r²SCAN DFPT permittivity and Born charges with their ground state (4 atoms, 180 k-points, further k-points of its own for the field's response): 15 s on 4 vCPUs (AMD EPYC).", "r²SCAN+rVV10 single point with band energies, 3 runs (4 atoms, 100 k-points): from 6 s to 8 s (both of those: bands at 3 k-points) on 4 vCPUs (Intel Xeon), summing to 21 s.", "Together these used 4.9 vCPU-minutes."]}}